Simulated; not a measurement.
{"formula": "GdMgB5O10", "space_group": "P2_1/c", "property": "altermagnetism and spin splitting", "method": {"name": "r²SCAN", "program": "dft", "known_error": "Its classing of a given order agreed with a second analysis for all 137 antiferromagnets in our tests, so it is as sure as the calculated order and structure."}, "notes": ["These values belong to the calculated collinear order, which may well not be the real one, and another order would have others.", "The remaining notes are on the crystal's structure and ground state.", "The gap in r²SCAN is typically 20 to 30% too narrow, by our tests.", "r²SCAN can choose the wrong magnetic order, or give one to a crystal that really has none."], "caution": "Some of these results are doubtful; see the notes after them.", "structure": {"cell": {"a": 8.622, "b": 7.583, "c": 12.383, "beta": 130.95}, "sites": [["Gd", "4e", 0.0514, 0.1885, 0.2373], ["Mg", "4e", 0.4775, 0.5899, 0.8738], ["B", "4e", 0.0912, 0.672, 0.6074], ["B", "4e", 0.1542, 0.5973, 0.9996], ["B", "4e", 0.2745, 0.0312, 0.053], ["B", "4e", 0.3471, 0.5788, 0.2624], ["B", "4e", 0.4799, 0.1886, 0.9129], ["O", "4e", 0.026, 0.7258, 0.9837], ["O", "4e", 0.0881, 0.1045, 0.9149], ["O", "4e", 0.1169, 0.5443, 0.8808], ["O", "4e", 0.2034, 0.7146, 0.2357], ["O", "4e", 0.2346, 0.5269, 0.6473], ["O", "4e", 0.3163, 0.5352, 0.1322], ["O", "4e", 0.3166, 0.0859, 0.8076], ["O", "4e", 0.3238, 0.6283, 0.5085], ["O", "4e", 0.4264, 0.1497, 0.4277], ["O", "4e", 0.4471, 0.1517, 0.1297]], "relaxed_in": "r²SCAN", "starting_structure": "a calculated one from the Materials Project"}, "values": {"is_altermagnet": false, "largest_spin_moment_within_a_sphere_μB": 6.87, "best_other_order_less_best_altermagnet_meV_per_magnetic_atom": 0.0}, "ground_state": {"method": "r²SCAN", "program": "dft", "energy_above_hull_meV_per_atom": 0, "magnetic_order": "antiferromagnetic", "kind_of_order_is_decided_in_this_method": false}, "notes_on_the_results": {"notes": ["In the calculated order, spins are opposed in all of the Gd–Gd pairs at 3.95 Å. The real crystal's pattern can be another.", "It isn't an altermagnet, since an inversion takes one spin's atoms to the other's, which makes the two spins' bands the same at every k-point. Of the orders that were searched, the best altermagnet lies within 0.5 meV per Gd of it, which is too close to rank. That compares the best order of each sort on the structure and k-points of the search's rougher runs, and so leaves out what each gains by relaxing.", "The remaining notes are on the crystal's structure and ground state.", "The magnetic order is undecided, since the lowest states are too close to rank with confidence."]}}